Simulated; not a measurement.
{"subject": "A step of wet etching: the Si–H bond of Si(OSiH₃)₂(SiH₃)–H, attacked in water by F⁻ with NH₄⁺, with 3 further water molecules", "context": "The cluster is a free molecule that stands for one site of silicon's native oxide, with no lattice to hold it. The etchant is met in ammonium fluoride. Clusters and etchants are crossed systematically, so this needn't be a workable etch, and one step's rate isn't a film's etch rate.", "cluster_smiles": "[SiH3]O[Si:1]([SiH3])(O[SiH3])[H:2]", "etchant_smiles": "[F-:3].[NH4+]", "numbered_atoms": "1 is the centre, 2 leaves it, and 3 or an atom like it attacks. Protons on N, O, S and halogens are free to move, so the names are of the starting forms.", "total_charge": 0, "method": {"search": "A learned potential (OrbMol-v2), with a correction for the solvent that we fitted to DFT, searched at random for the complexes, intermediates and saddles, with protons passing directly or by way of the other molecules. It kept only paths on which the named etchant breaks the named bond, though a water may bind the centre too, and which leave the cluster's other bonds whole. So an attack by another of the molecules, on another bond or on a capping group may be faster. Most of that search ran on a quicker network that we taught to copy the potential, which then refined the lowest. All structures are closed shells, so no path by way of radicals, or of the solid's own electrons and holes, was searched.", "structures_and_vibrations": "B3LYP-D4 in PySCF, in a C-PCM continuum of water with SMD's radii (but at least 2 Å for metals), then converged the lowest candidates, followed each saddle downhill to both its ends by relaxations in short steps, and gave the vibrations, by differences of its forces. Its basis is def2-SVP on H to F, and def2-TZVP on heavier atoms without the main groups' f functions, with diffuse functions on N, chalcogens and halogens. Every structure, vibration and energy here is from DFT or beyond. ", "energies": "Final energies are single points by PySCF, in the def2-TZVPD basis with density fitting, in SMD's continuum of water at 25 °C, with SMD18's radii for Br and I and at least 2 Å for each metal. Elements past Kr have def2's scalar-relativistic core potentials, and there is no other relativity, no spin–orbit coupling and no counterpoise correction. The second continuum is C-PCM, with 1.2 times the van der Waals radii (1.32 Å for H, and at least 2.4 Å for metals) and no surface tensions. The values in a vacuum are on the same structures. There most ions with two or more negative charges don't bind their last electrons, which only the basis holds in. CCSD(T) is a composite estimate of its basis limit in a vacuum, with ωB97M-V's solvation energy added: Hartree–Fock in quadruple zeta, MP2's correlation extrapolated from triple and quadruple zeta (both by PySCF), and Psi4's DLPNO-CCSD(T) less its local MP2 in triple zeta, with its normal cut-offs, but for a tight one on pairs and looser ones on triples. The bases are jun-cc-pV(n+d)Z for H, B to F and Al to Cl, cc-pwCVnZ for the d block, and aug-cc-pwCVnZ less its highest diffuse shell for the heavier p block, with core potentials from Cu on. The d block's outer cores and the heavier p block's d shells are correlated, and other cores are frozen. On 14 small reactions of ours, the local approximation was 0.014 eV (0.6% of their mean size) from canonical CCSD(T) on average, and at most 0.04 eV (3%), and bound every complex a little too weakly.", "charges_and_bond_orders": "Charges, Wiberg's bond orders (both in intrinsic atomic orbitals) and frontier levels are ωB97M-V's in SMD. Atoms are numbered by their lines in that point's own structure, and angles are in degrees.", "free_energies": "A free energy adds to each method's energy the zero-point and thermal terms of a rigid rotor and harmonic oscillator, with Grimme's free-rotor entropy for soft modes, at 1 mol/L. Each state is the lowest arrangement that was found for it, with no symmetry number or entropy of conformers, so values are for one bond. Changes of conformer and of hydrogen bonds, the moves of protons away from an intermediate's centre or within the reactants' and products' complexes, and a metal's uptake of water are all taken to be fast.", "barriers_and_rates": "The barrier is the largest rise in free energy along the path, from the separate reactants, their complex, or any intermediate that is reached before that rise's top. B3LYP-D4, with estimated thermal terms, judges which minima off the path are so reached. But where such a minimum seemed deep enough to raise the barrier, and its way in lay within about 30 kJ/mol of that top, ωB97M-V at 25 °C settles it for all methods. Every method's barrier is along the path that is lowest by ωB97M-V, which needn't be its own lowest. Rates are Eyring's, with no tunnelling or recrossing. The continuum is that of pure water at 25 °C at every temperature, which is a rough stand-in for a hot or concentrated bath, and its own entropy is counted in the energy. Bringing molecules together costs a gas's entropy here, so a barrier from the separate reactants probably grows too fast with temperature, by roughly 15 kJ/mol in 100 K, and these rates give no reliable activation energy."}, "known_errors": "These calculations missed their check against measurements, in every method. On 31 measured rates of molecules in water, ωB97M-V's barriers are 13 kJ/mol (17%) off on average, which is over a hundredfold in rate. It orders 49 of 53 clearly different pairs of molecules' rates rightly, but its differences are about as far off as the measured ones are large. Against 19 etch rates of Si, Ge and their compounds, each taken as one site's barrier, it's 27 kJ/mol (30%) off, and orders only 16 of 21 clear pairs rightly, so it doesn't predict selectivities. Its 22 activation energies are 30 kJ/mol (51%) too low on average. No molecule tested an oxidation, fluoride's attack on Si, or any bond of Si or Ge but Si–O, and nothing tested HfO₂, ZrO₂, a low-k film or any III–V compound but AlN. For Si–Si and Si–H bonds, ωB97M-V's barriers are 4 kJ/mol (5%) off on average against five etch rates of silicon, in baths with no oxidant. In our own tests, three new searches in place of the one, with an earlier and less thorough way of following them up, moved 102 barriers by 4 kJ/mol (6%) on average, 13 of them by over 10, and by at most 26. Converging and vibrating the structures again in a triple-zeta basis on every atom moved 21 smaller cases' barriers by 1.2 kJ/mol (1.4%) on average, and by at most 4. The forces leave out the grid's response. Adding it, on a finer grid, moved 34 structures' free energies by 0.3 kJ/mol on average (0.4% of a typical barrier), and by at most 3.", "separate_reactants": {"about": "The zero of every level is the cluster alone at 1 mol/L, and the etchant together with its waters at 1 mol/L, each in the continuum. That leaves out the coming together of F⁻ and NH₄⁺ from a dilute bath, whose free energy is −6 kJ/mol by ωB97M-V at 1 mol/L, from three waters round each. The etchant's waters are arranged as in a further search, for forms with fewer hydrogen bonds, whose softer vibrations lower the free energy. ", "cluster": {"centre": "Si3", "centre's_charge": 1.24, "centre's_neighbours": [{"atoms": "Si3–H10", "group": "H, which leaves", "length_ang": 1.479, "bond_order": 0.88, "charge": -0.18}, {"atoms": "Si3–O2", "group": "O(Si)", "length_ang": 1.641, "bond_order": 0.73, "charge": -1.01, "hydrogen_bonds_accepted": 0, "angle_from_the_leaving_atom": 107}, {"atoms": "Si3–Si4", "group": "SiH₃", "length_ang": 2.351, "bond_order": 0.93, "charge": 0.31, "angle_from_the_leaving_atom": 114}, {"atoms": "Si3–O5", "group": "O(Si)", "length_ang": 1.641, "bond_order": 0.73, "charge": -1.01, "hydrogen_bonds_accepted": 0, "angle_from_the_leaving_atom": 107}], "highest_filled_eV": -9.711, "lowest_empty_eV": 0.897}, "etchant_with_its_waters": {"molecules": "F⁻ + NH₄⁺ + 3 H₂O", "highest_filled_eV": -11.274, "imaginary_modes_counted_as_real_per_cm": ["50i", "33i", "23i", "15i"]}}, "mechanism": "associative: the centre takes a new group, and the bond breaks afterwards", "lowest_path_found": [{"point": "the reactants' complex", "molecules": "Si₄H₁₀O₂ + F⁻ + NH₄⁺ + 3 H₂O", "free_energy_at_25_C_kJ_per_mol": {"ωB97M-V": 31.2, "PBE0-D3(BJ)": 36.1, "r²SCAN-D4": 29.9, "LC-ωPBE-D3(BJ)": 36.8, "ωB97M-V in C-PCM": 35.6}, "energy_without_thermal_terms_by_ωB97M-V_kJ_per_mol": -50.1, "centre": "Si3", "centre's_charge": 1.24, "centre's_neighbours": [{"atoms": "Si3–H7", "group": "H, which leaves", "length_ang": 1.486, "bond_order": 0.86, "charge": -0.2}, {"atoms": "Si3–O2", "group": "O(Si)", "length_ang": 1.641, "bond_order": 0.73, "charge": -1.01, "hydrogen_bonds_accepted": 0, "angle_from_the_leaving_atom": 105}, {"atoms": "Si3–Si4", "group": "SiH₃", "length_ang": 2.347, "bond_order": 0.92, "charge": 0.33, "angle_from_the_leaving_atom": 110}, {"atoms": "Si3–O5", "group": "O(Si)", "length_ang": 1.642, "bond_order": 0.73, "charge": -1.01, "hydrogen_bonds_accepted": 0, "angle_from_the_leaving_atom": 105}]}, {"point": "saddle 1", "what": "Between the two ends of its descents, Si3–F8 forms.", "unstable_mode_per_cm": "58i", "that_mode_mostly_changes": ["Si3–F8"], "free_energy_at_25_C_kJ_per_mol": {"ωB97M-V": 51.1, "PBE0-D3(BJ)": 53.9, "r²SCAN-D4": 50.8, "LC-ωPBE-D3(BJ)": 58.2, "ωB97M-V in C-PCM": 45.2}, "energy_without_thermal_terms_by_ωB97M-V_kJ_per_mol": -32.2, "centre": "Si3", "centre's_charge": 1.19, "centre's_neighbours": [{"atoms": "Si3–H7", "group": "H, which leaves", "length_ang": 1.475, "bond_order": 0.88, "charge": -0.18}, {"atoms": "Si3–O2", "group": "O(Si)", "length_ang": 1.688, "bond_order": 0.65, "charge": -1.03, "hydrogen_bonds_accepted": 0, "angle_from_the_leaving_atom": 103}, {"atoms": "Si3–Si4", "group": "SiH₃", "length_ang": 2.332, "bond_order": 0.94, "charge": 0.36, "angle_from_the_leaving_atom": 122}, {"atoms": "Si3–O5", "group": "O(Si)", "length_ang": 1.674, "bond_order": 0.68, "charge": -1.0, "hydrogen_bonds_accepted": 1, "angle_from_the_leaving_atom": 109}, {"atoms": "Si3–F8", "group": "F", "length_ang": 2.316, "bond_order": 0.17, "charge": -0.66, "hydrogen_bonds_accepted": 2, "angle_from_the_leaving_atom": 77}], "other_imaginary_modes_counted_as_real_per_cm": ["22i"]}, {"point": "intermediate 1", "what": "an adduct", "molecules": "Si₄H₁₀O₂F⁻ + NH₄⁺ + 3 H₂O", "free_energy_at_25_C_kJ_per_mol": {"ωB97M-V": 34.5, "PBE0-D3(BJ)": 39.2, "r²SCAN-D4": 34.4, "LC-ωPBE-D3(BJ)": 42.2, "ωB97M-V in C-PCM": 28.8}, "energy_without_thermal_terms_by_ωB97M-V_kJ_per_mol": -54.1, "centre": "Si3", "centre's_charge": 1.21, "centre's_neighbours": [{"atoms": "Si3–H7", "group": "H, which leaves", "length_ang": 1.482, "bond_order": 0.86, "charge": -0.2}, {"atoms": "Si3–O2", "group": "O(Si)", "length_ang": 1.773, "bond_order": 0.54, "charge": -1.02, "hydrogen_bonds_accepted": 1, "angle_from_the_leaving_atom": 92}, {"atoms": "Si3–Si4", "group": "SiH₃", "length_ang": 2.353, "bond_order": 0.91, "charge": 0.31, "angle_from_the_leaving_atom": 124}, {"atoms": "Si3–O5", "group": "O(Si)", "length_ang": 1.696, "bond_order": 0.65, "charge": -0.99, "hydrogen_bonds_accepted": 1, "angle_from_the_leaving_atom": 117}, {"atoms": "Si3–F8", "group": "F", "length_ang": 1.865, "bond_order": 0.36, "charge": -0.64, "hydrogen_bonds_accepted": 1, "angle_from_the_leaving_atom": 86}]}, {"point": "saddle 2", "what": "Between the two ends of its descents, Si1–N9 forms, Si3–H7 breaks and H25 moves from N9 to H7.", "unstable_mode_per_cm": "1044i", "that_mode_mostly_changes": ["N9–H25", "H7–H25"], "free_energy_at_25_C_kJ_per_mol": {"ωB97M-V": 74.9, "PBE0-D3(BJ)": 67.4, "r²SCAN-D4": 58.4, "LC-ωPBE-D3(BJ)": 80.3, "ωB97M-V in C-PCM": 71.0}, "energy_without_thermal_terms_by_ωB97M-V_kJ_per_mol": 11.1, "centre": "Si3", "centre's_charge": 1.48, "centre's_neighbours": [{"atoms": "Si3–H7", "group": "H₂, which leaves", "length_ang": 2.037, "bond_order": 0.19, "charge": -0.31}, {"atoms": "Si3–O2", "group": "O(Si)", "length_ang": 1.656, "bond_order": 0.69, "charge": -0.99, "hydrogen_bonds_accepted": 1, "angle_from_the_leaving_atom": 83}, {"atoms": "Si3–Si4", "group": "SiH₃", "length_ang": 2.32, "bond_order": 0.92, "charge": 0.34, "angle_from_the_leaving_atom": 73}, {"atoms": "Si3–O5", "group": "O(Si)", "length_ang": 1.653, "bond_order": 0.7, "charge": -0.99, "hydrogen_bonds_accepted": 1, "angle_from_the_leaving_atom": 83}, {"atoms": "Si3–F8", "group": "F", "length_ang": 1.65, "bond_order": 0.56, "charge": -0.61, "hydrogen_bonds_accepted": 0, "angle_from_the_leaving_atom": 178}], "other_changing_bonds": [{"atoms": "H7–H25", "length_ang": 1.012, "bond_order": 0.44}, {"atoms": "N9–H25", "length_ang": 1.317, "bond_order": 0.42}]}, {"point": "the products' complex", "molecules": "Si₄H₁₀O₃F⁻ + NH₄⁺ + H₂ + 2 H₂O", "free_energy_at_25_C_kJ_per_mol": {"ωB97M-V": -55.4, "PBE0-D3(BJ)": -41.5, "r²SCAN-D4": -57.8, "LC-ωPBE-D3(BJ)": -44.2, "ωB97M-V in C-PCM": -66.4}, "energy_without_thermal_terms_by_ωB97M-V_kJ_per_mol": -118.3, "centre": "Si3", "centre's_charge": 1.55, "centre's_neighbours": [{"atoms": "Si3–H7", "group": "H₂, which leaves", "length_ang": 3.459, "bond_order": 0, "charge": -0.01}, {"atoms": "Si3–O2", "group": "O(Si)", "length_ang": 1.695, "bond_order": 0.64, "charge": -0.99, "hydrogen_bonds_accepted": 1}, {"atoms": "Si3–Si4", "group": "SiH₃", "length_ang": 2.348, "bond_order": 0.87, "charge": 0.27}, {"atoms": "Si3–O5", "group": "O(Si)", "length_ang": 1.765, "bond_order": 0.52, "charge": -1.04, "hydrogen_bonds_accepted": 0}, {"atoms": "Si3–F8", "group": "F", "length_ang": 1.752, "bond_order": 0.46, "charge": -0.66, "hydrogen_bonds_accepted": 0}, {"atoms": "Si3–O11", "group": "OH", "length_ang": 1.7, "bond_order": 0.67, "charge": -0.87, "hydrogen_bonds_accepted": 1}]}], "barrier": {"at_25_C_kJ_per_mol": {"ωB97M-V": 74.9, "PBE0-D3(BJ)": 67.4, "r²SCAN-D4": 58.4, "LC-ωPBE-D3(BJ)": 80.3, "ωB97M-V in C-PCM": 71.0}, "range_over_the_methods_kJ_per_mol": 21.9, "that_range_as_percent_of_ωB97M-V's_barrier": 29, "by_ωB97M-V_it_runs": "from the separate reactants to saddle 2", "its_parts_by_ωB97M-V_kJ_per_mol": {"energy_in_a_vacuum": -42.6, "the_continuum": 53.6, "zero_point_energy": -2.8, "thermal_enthalpy": -4.8, "minus_T_times_entropy": 71.5}, "the_same_rise_by_the_structures'_B3LYP-D4_kJ_per_mol": 91.8}, "rates": [{"celsius": 25, "barrier_by_ωB97M-V_kJ_per_mol": 74.9, "log10_of_the_rate_per_second_with_1_mol_per_L_of_etchant_with_its_parts_together": {"ωB97M-V": -0.3, "PBE0-D3(BJ)": 1.0, "r²SCAN-D4": 2.6, "LC-ωPBE-D3(BJ)": -1.3, "ωB97M-V in C-PCM": 0.4}}, {"celsius": 80, "barrier_by_ωB97M-V_kJ_per_mol": 87.0, "log10_of_the_rate_per_second_with_1_mol_per_L_of_etchant_with_its_parts_together": {"ωB97M-V": 0.0, "PBE0-D3(BJ)": 1.1, "r²SCAN-D4": 2.4, "LC-ωPBE-D3(BJ)": -0.8, "ωB97M-V in C-PCM": 0.6}}], "net_reaction": {"about": "That bond's reaction with the neutral reagent, between separate molecules in the continuum with no explicit water, each at 1 mol/L but for water, which is pure. Against eight measured equilibria, ωB97M-V's net reactions are 28 kJ/mol (109%) too favourable for the four in which HF replaces a borate's OH, and 6 (47%) off on average for the rest. Against the NBS tables (Wagman et al., J. Phys. Chem. Ref. Data 11, Suppl. 2, 1982), ωB97M-V in SMD hydrates a lone HF 14 kJ/mol (43%) too weakly, and a water 4 kJ/mol (16%) too strongly, which by itself makes the side with HF too high.", "smiles": "F + [SiH3]O[SiH]([SiH3])O[SiH3] >> F[Si]([SiH3])(O[SiH3])O[SiH3] + [H][H]", "free_energy_at_25_C_kJ_per_mol": {"ωB97M-V": -127.2, "PBE0-D3(BJ)": -116.8, "r²SCAN-D4": -133.7, "LC-ωPBE-D3(BJ)": -121.0, "CCSD(T)": -125.7, "ωB97M-V in C-PCM": -131.8}, "energy_without_thermal_terms_by_ωB97M-V_kJ_per_mol": -124.0}, "starts_in_the_search": 8942, "series": ["Si–H, with SiH₃ or OSiH₃ on the centre, in which what changes is the number of OSiH₃ groups on the centre", "Si(OSiH₃)₂(SiH₃)–H with each etchant"], "structures_ang": {"the separate cluster": ["Si -0.130 -2.521 0.706", "O -0.187 -1.541 -0.617", "Si -0.222 -0.019 -1.230", "Si -2.047 1.151 -0.322", "O 1.175 0.759 -0.861", "Si 2.127 1.476 0.278", "H 1.213 -2.439 1.330", "H -1.158 -2.097 1.688", "H -0.397 -3.907 0.261", "H -0.267 -0.149 -2.703", "H -3.322 0.463 -0.657", "H -2.097 2.537 -0.858", "H -1.918 1.218 1.158", "H 3.106 2.340 -0.419", "H 1.288 2.294 1.187", "H 2.836 0.436 1.060"], "the reactants' complex": ["Si -2.196 2.058 0.954", "O -2.753 0.927 -0.105", "Si -2.384 -0.330 -1.094", "Si -0.573 0.151 -2.506", "O -2.177 -1.716 -0.237", "Si -1.622 -2.367 1.167", "H -3.615 -0.561 -1.895", "F 0.091 0.127 0.428", "N 2.101 -1.494 -0.115", "O 3.696 0.583 -1.224", "O 1.783 2.088 0.014", "O 0.828 0.114 2.963", "H -1.817 1.448 2.246", "H -3.326 2.993 1.190", "H -1.068 2.826 0.384", "H -0.024 1.510 -2.267", "H -1.045 0.119 -3.922", "H 0.520 -0.848 -2.401", "H -0.209 -2.791 1.039", "H -1.776 -1.422 2.295", "H -2.445 -3.573 1.437", "H 2.505 -1.886 0.742", "H 2.797 -0.873 -0.584", "H 1.249 -0.907 0.118", "H 1.841 -2.262 -0.742", "H 3.611 0.661 -2.187", "H 3.032 1.221 -0.854", "H 1.354 2.759 -0.536", "H 1.086 1.392 0.159", "H 0.045 -0.070 3.502", "H 0.492 0.123 2.031"], "saddle 1": ["Si -0.258 -3.874 1.439", "O 0.714 -2.555 1.387", "Si 0.987 -1.165 0.468", "Si 2.784 -0.186 1.587", "O -0.481 -0.371 0.599", "Si -1.432 0.129 1.854", "H 1.119 -1.705 -0.898", "F 1.605 0.700 -0.758", "N -1.573 0.286 -2.009", "O 0.373 2.815 0.071", "O 0.978 0.339 -3.230", "O -1.946 2.995 -1.319", "H 0.567 -5.105 1.357", "H -1.015 -3.889 2.716", "H -1.223 -3.863 0.308", "H 4.008 -0.217 0.742", "H 3.118 -0.909 2.850", "H 2.500 1.224 1.959", "H -0.605 0.805 2.883", "H -2.116 -1.035 2.469", "H -2.440 1.063 1.306", "H -1.301 -0.127 -1.100", "H -2.343 -0.243 -2.428", "H -1.853 1.279 -1.835", "H -0.732 0.275 -2.630", "H 0.983 3.556 -0.062", "H 0.867 2.005 -0.244", "H 1.174 1.149 -3.724", "H 1.308 0.507 -2.300", "H -1.109 2.992 -0.781", "H -2.658 3.126 -0.675"], "intermediate 1": ["Si 2.764 1.688 -0.725", "O 2.071 0.203 -0.605", "Si 0.427 -0.299 -1.041", "Si 0.697 -0.168 -3.375", "O -0.276 1.015 -0.231", "Si -1.739 1.770 -0.364", "H 0.557 -1.558 -0.271", "F -1.295 -0.875 -1.467", "N -2.644 -2.036 0.594", "O 0.500 0.657 2.492", "O 2.737 -0.889 1.836", "O -1.574 -1.041 2.969", "H 4.217 1.521 -0.981", "H 2.167 2.466 -1.842", "H 2.597 2.466 0.529", "H 2.046 0.286 -3.819", "H -0.298 0.761 -3.984", "H 0.467 -1.504 -3.997", "H -2.828 0.977 0.257", "H -1.617 3.053 0.369", "H -2.076 2.049 -1.780", "H -3.645 -1.817 0.541", "H -2.155 -1.624 -0.233", "H -2.245 -1.641 1.484", "H -2.529 -3.055 0.589", "H 1.303 0.095 2.404", "H 0.297 0.915 1.570", "H 2.553 -1.841 1.859", "H 2.560 -0.616 0.903", "H -2.221 -0.546 3.494", "H -0.820 -0.410 2.825"], "saddle 2": ["Si -0.970 2.185 -0.397", "O -0.516 0.702 -1.000", "Si 0.641 -0.395 -0.550", "Si 2.875 0.204 -0.735", "O 0.171 -1.350 0.714", "Si 0.213 -1.172 2.366", "H 1.002 0.964 0.924", "F 0.406 -1.481 -1.769", "N 1.625 2.498 2.562", "O -1.657 -3.491 -0.019", "O -2.145 -0.250 -3.118", "O -2.833 -2.833 -2.464", "H -2.062 2.649 -1.285", "H -1.476 2.061 0.988", "H 0.152 3.147 -0.451", "H 3.616 -0.473 -1.838", "H 3.552 -0.119 0.547", "H 2.944 1.671 -0.959", "H -0.263 -2.462 2.917", "H -0.687 -0.083 2.803", "H 1.593 -0.913 2.834", "H 0.825 2.745 3.151", "H 1.986 3.351 2.126", "H 2.357 2.099 3.155", "H 1.268 1.632 1.638", "H -1.012 -2.785 0.171", "H -2.049 -3.243 -0.888", "H -1.575 0.095 -2.399", "H -2.473 -3.387 -3.173", "H -2.913 0.341 -3.134", "H -2.593 -1.908 -2.719"], "the products' complex": ["Si -0.284 -0.281 2.064", "O 0.113 0.633 0.742", "Si -0.710 0.756 -0.735", "Si -2.479 2.279 -0.987", "O -1.887 -0.447 -0.205", "Si -2.673 -1.746 -0.784", "H -0.382 3.207 1.685", "F 0.463 1.952 -1.252", "N 3.336 -1.404 0.445", "O 1.245 -2.469 -1.075", "O -0.169 -0.282 -1.967", "O 2.758 1.337 0.710", "H -0.249 -1.737 1.790", "H 0.768 0.017 3.069", "H -1.596 0.098 2.638", "H -3.197 2.456 0.310", "H -3.493 1.740 -1.942", "H -2.130 3.648 -1.468", "H -3.238 -1.502 -2.140", "H -1.794 -2.945 -0.869", "H -3.797 -2.073 0.133", "H 2.546 -1.824 -0.108", "H 4.227 -1.599 -0.023", "H 3.197 -0.366 0.525", "H 3.357 -1.818 1.383", "H 0.694 -1.716 -1.400", "H 0.636 -3.015 -0.555", "H 0.487 0.134 -2.548", "H -0.502 3.900 1.974", "H 2.975 1.854 -0.080", "H 1.778 1.216 0.671"]}, "run_times": ["search by a learned potential (OrbMol-v2) plus a model of solvation (31 atoms): 717 s on 32 vCPUs (AMD EPYC).", "convergence of saddles, with the descents to their ends, by B3LYP-D4 in C-PCM water, in PySCF, 2 runs (31 atoms): 728 to 1,379 s each on 16 vCPUs (AMD EPYC).", "relaxation of the lowest candidates by B3LYP-D4 in C-PCM water, in PySCF, 3 runs (31 atoms): 533 to 663 s each on 16 vCPUs (AMD EPYC).", "vibrations by B3LYP-D4 in C-PCM water, in PySCF, 5 runs (31 atoms): 602 to 1,103 s each on 32 vCPUs (AMD EPYC, Intel Xeon).", "search by a learned potential (OrbMol-v2) plus a model of solvation, 3 runs (15 to 16 atoms): 107 to 397 s each on 16 vCPUs (AMD EPYC).", "relaxation of the lowest candidates by B3LYP-D4 in C-PCM water, in PySCF, 4 runs (2 to 16 atoms): 12 to 212 s each on 4 vCPUs (AMD EPYC).", "vibrations by B3LYP-D4 in C-PCM water, in PySCF, 2 runs (16 atoms): 166 to 169 s each on 16 vCPUs (AMD EPYC).", "vibrations by B3LYP-D4 in C-PCM water, in PySCF, 3 runs (2 to 15 atoms): 4 to 250 s each on 4 vCPUs (AMD EPYC).", "search by a learned potential (OrbMol-v2) plus a model of solvation, 2 runs (2 atoms): 11 to 13 s each on 4 vCPUs (AMD EPYC).", "relaxation of the lowest candidates by B3LYP-D4 in C-PCM water, in PySCF (16 atoms): 257 s on 8 vCPUs (AMD EPYC).", "def2-TZVPD single points in PySCF, in four functionals in SMD water, and in ωB97M-V also in C-PCM and a vacuum, 5 runs (31 atoms): 645 to 924 s each on 8 vCPUs (AMD EPYC, Intel Xeon).", "def2-TZVPD single points in PySCF, in four functionals in SMD water, and in ωB97M-V also in C-PCM and a vacuum, 5 runs (2 to 16 atoms): 5 to 197 s each on 4 vCPUs (AMD EPYC)."]}